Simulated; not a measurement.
{"formula": "AgGaPoSe", "space_group": "I2_12_12_1", "property": "refractive index and optical absorption", "method": {"name": "r²SCAN with spin–orbit coupling, by independent particles, with the shift that would give HSE06's gap without the coupling, and without excitons, local fields or phonons", "program": "dft"}, "notes": ["Optical spectrum by independent particles, in the DFT code with r²SCAN and spin–orbit coupling, on the structure that r²SCAN+rVV10 relaxed, without excitons, local fields or phonons. Each transition is smeared by 0.1 eV, which limits how well an onset is placed.", "The remaining notes are on the crystal's structure and ground state.", "Nearly all the compounds of Po from which the hull is built are copies of like elements' compounds, so a missing competing phase is likelier than usual.", "Without spin–orbit coupling, the gap in r²SCAN+rVV10 of a compound of Pb, Bi or Po can be far wider than the real one, as it is in PbTe and Bi₂Te₃.", "With spin–orbit coupling a gap in r²SCAN+rVV10 is usually too narrow, so it needn't be nearer the real one than the gap without."], "caution": "Some of these results are doubtful; see the notes after them.", "values": {"refractive_index_at_589_nm": null, "onset_of_direct_absorption_at_1_per_μm_eV": null}, "structure": {"cell": {"a": 5.981, "b": 6.476, "c": 11.697}, "sites": [["Ag", "4c", 0, 0.25, 0.0874], ["Ga", "4c", 0, 0.25, 0.6224], ["Po", "4a", 0.7581, 0, 0.25], ["Se", "4b", 0.25, 0.9535, 0]], "relaxed_in": "r²SCAN+rVV10", "starting_structure": "a guess, made by putting other elements into another crystal's structure, with its cell estimated from like compounds, by learned potentials and a fit to DFT's volumes"}, "ground_state": {"method": "r²SCAN+rVV10", "program": "dft", "energy_above_hull_meV_per_atom": 63, "magnetic_order": "none"}, "notes_on_the_results": {"notes": ["Since the unshifted direct gap with the coupling is so narrow, none of the figures in these notes is given as a value.", "Every transition is moved up by 0.36 eV, which without the coupling would make the least direct gap 0.71 eV, as in HSE06. The coupling narrows r²SCAN's least direct gap by 0.28 eV, to 0.06 eV, which the shift makes 0.42 eV. It narrows r²SCAN's band gap by 0.31 eV, and the same change turns the 0.71 eV in HSE06 into 0.40 eV.", "Averaged over polarisations, absorption reaches 1 per μm (10⁴ cm⁻¹) at 0.42 eV, which is 0.03 eV above the band gap of 0.40 eV, and 10 per μm at 0.45 eV. At 589 nm (2.10 eV) it is 27 per μm.", "All polarisations reach 1 per μm together, at 0.42 eV.", "Up to 7 eV, the mean ε₂, smoothed by 0.1 eV, has peaks of 8.8 at 2.1 eV and 9.2 at 5.4 eV.", "With the ions held, the mean permittivity is 15.97 in the static limit, for a long-wave index of 4.00 and a birefringence of 0.892. At 589 nm the mean refractive index is 3.48 (3.40 along a, 3.67 along b and 3.35 along c), with a birefringence of 0.321. That photon's energy lies above the direct gap, so the index there is the real part of a complex one, and can change fast with the wavelength. The mean index doesn't rise from 656 nm to 486, where it is 3.89 and 3.21, so it has no Abbe number.", "Sunlight (AM1.5G) offers 67.0 mA/cm² above the band gap of 0.40 eV, of which a film 500 nm thick on a mirror, with no reflection at its front, absorbs 65.5. With only the radiative loss of a perfect absorber with that gap, the film's efficiency would be 9.2%.", "Without the coupling, by the same functional and shift, absorption would reach 1 per μm at 0.71 eV, which is at its band gap of 0.71 eV; the spread between polarisations would be 0.22 eV; at 589 nm the absorption would be 12 per μm and the index 3.90; the film's efficiency would be 22.2%.", "The shift exceeds the unshifted direct gap with the coupling, so the strength of the absorption near the edge is uncertain. The coupling could be strong enough here to have inverted the bands, which this crystal's symmetry wouldn't show. If it has, this isn't an ordinary insulator's spectrum. With the coupling the unshifted direct gap is under 0.15 eV. In this sum one k-point at so narrow a gap stands for its whole cell of the mesh, or is missed, so the absorption near the edge and the permittivity can be out several times over."], "on_the_method": {"known_error": "Our tests don't cover a spectrum that fails its checks."}}, "run_times": {"this_property": ["r²SCAN single point, 2 runs (8 atoms): 41 s (48 k-points) and 1.9 min (200 k-points) on 4 vCPUs (Intel Xeon).", "r²SCAN single point with band energies, 3 runs (8 atoms, 120 k-points): from 33 s (bands at 18 k-points) to 2.4 min (bands at 102 k-points) on 4 vCPUs (Intel Xeon), summing to 4.0 min.", "HSE06 single point with band energies (8 atoms, 75 k-points, bands at 5 k-points): 69 s on 16 vCPUs (Intel Xeon).", "HSE06 single point (8 atoms, 75 k-points): 69 s on 16 vCPUs (Intel Xeon).", "r²SCAN+SOC single point with band energies (8 atoms, 72 k-points, with a search for the band edges over many further k-points): 3.1 min on 16 vCPUs (Intel Xeon).", "r²SCAN+SOC ground state and band symmetries (8 atoms, 6×6×6 k-mesh): 2.7 min on 16 vCPUs (Intel Xeon).", "r²SCAN+SOC single point with independent-particle optics (8 atoms, 135 k-points, 3,645-point k-mesh for the optics, 82 empty bands): 34 min on 32 vCPUs (Intel Xeon).", "r²SCAN single point with independent-particle optics (8 atoms, 135 k-points, 3,645-point k-mesh for the optics, 41 empty bands): 5.1 min on 16 vCPUs (Intel Xeon).", "r²SCAN single point with independent-particle optics (8 atoms, 147 k-points, 41 empty bands, k·p interpolation between the k-points): 13 min on 4 vCPUs (Intel Xeon).", "Together these used 23 vCPU-hours."]}}